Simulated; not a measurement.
{"formula": "RbSc3O5", "space_group": "Pnma", "property": "refractive index and optical absorption", "method": {"name": "r²SCAN by independent particles, moved to HSE06's gap, without excitons, local fields, phonons or spin–orbit coupling", "program": "dft", "known_error": "In our tests on 54 crystals with direct gaps over 1.2 eV, it missed the refractive index measured below the gap by 3% on average, while Abbe numbers were about a quarter too high, and absorption near the edge was often only half the measured."}, "notes": ["The remaining notes are on the crystal's structure and ground state.", "The gap in r²SCAN is typically 20 to 30% too narrow, by our tests."], "values": {"refractive_index_at_long_wavelengths": 1.89, "electronic_permittivity": 3.56, "refractive_index_at_589_nm": 1.92, "refractive_index_at_589_nm_by_polarisation": {"along a": 1.87, "along b": 1.96, "along c": 1.92}, "birefringence_at_long_wavelengths": 0.082, "birefringence_at_589_nm": 0.088, "abbe_number": 41, "onset_of_direct_absorption_at_1_per_μm_eV": 6.11, "onset_above_band_gap_eV": 0.49, "onset_of_direct_absorption_at_10_per_μm_eV": 6.39, "direct_absorption_at_589_nm_per_μm": 0, "efficiency_of_an_ideal_solar_cell_0.5_μm_thick_by_direct_absorption_percent": 0.0}, "structure": {"cell": {"a": 9.76, "b": 3.197, "c": 16.1}, "sites": [["Rb", "4c", 0.0386, 0.25, 0.1251], ["Sc", "4c", 0.0963, 0.25, 0.6618], ["Sc", "4c", 0.1935, 0.25, 0.3173], ["Sc", "4c", 0.3487, 0.25, 0.9883], ["O", "4c", 0.0249, 0.25, 0.4203], ["O", "4c", 0.2215, 0.25, 0.5544], ["O", "4c", 0.2228, 0.25, 0.8897], ["O", "4c", 0.3203, 0.25, 0.2179], ["O", "4c", 0.4218, 0.25, 0.7715]], "relaxed_in": "r²SCAN", "starting_structure": "a guess, made by putting other elements into another crystal's structure, and relaxing or resizing it with learned potentials"}, "ground_state": {"method": "r²SCAN", "program": "dft", "energy_above_hull_meV_per_atom": 0, "magnetic_order": "none"}, "notes_on_the_results": {"notes": ["Every transition is moved up by 1.19 eV, which makes the least direct gap 5.62 eV, as in HSE06. That is also its band gap.", "The transition across r²SCAN's least direct gap, at Γ, is weak: its Kane energy 2|p|²/m is 0.04 eV, as a mean over polarisations (0.00 along a, 0.00 along b and 0.12 along c). The first transition at that point whose mean Kane energy is 1 eV or more lies 1.04 eV higher.", "Direct absorption that is under 1 per μm, but can still matter in a thick piece, begins at the least direct gap of 5.62 eV.", "Some polarisation reaches 1 per μm at 6.08 eV, and at 6.21 eV all of them do, a spread of 0.12 eV. By axis, it is first reached at 6.14 eV along a, 6.21 eV along b and 6.08 eV along c.", "Up to 13 eV, the mean ε₂, smoothed by 0.1 eV, has peaks of 5.5 at 7.9 eV and 5.6 at 9.5 eV.", "The onsets share the error of HSE06's gap. In our tests on crystals other than halides to which it gave 4 to 6 eV, HSE06 missed 14 measured band gaps by 0.4 eV on average, nearly always too narrow, and 28 edges of absorption by as much, either way."]}, "run_times": {"this_property": ["HSE06 single point with band energies (36 atoms, 10 k-points, bands at 7 k-points): 40 s on 16 vCPUs (Intel Xeon).", "r²SCAN single point with independent-particle optics (36 atoms, 42 k-points, 312 bands, k·p interpolation between the k-points): 2.3 min on 4 vCPUs (AMD EPYC).", "r²SCAN single point with independent-particle optics (36 atoms, 42 k-points, 1 k-point for the optics, 122 empty bands): 39 s on 16 vCPUs (Intel Xeon).", "Together these used 30 vCPU-minutes."]}}